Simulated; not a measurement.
{"formula": "RbY5Se8", "space_group": "C2/m", "property": "refractive index and optical absorption", "method": {"name": "r²SCAN+rVV10 by independent particles, moved to HSE06's gap, without excitons, local fields, phonons or spin–orbit coupling", "program": "dft", "known_error": "In our tests on 54 crystals with direct gaps over 1.2 eV, it missed the refractive index measured below the gap by 3% on average, while Abbe numbers were about a quarter too high, and absorption near the edge was often only half the measured."}, "notes": ["The onsets share the error of HSE06's gap. In our tests on 150 semiconductors to which it gave 1 to 4 eV, HSE06 missed the measured gap by 0.3 eV on average, and was up to about 1 eV too narrow in ionic ones.", "Coordinates of k are in the reciprocal axes of the conventional cell.", "The remaining notes are on the crystal's structure and ground state.", "The gap in r²SCAN+rVV10 is typically 20 to 30% too narrow, by our tests."], "caution": "Some of these results are doubtful; see the notes after them.", "structure": {"cell": {"a": 21.11, "b": 4.123, "c": 9.898, "beta": 103.95}, "sites": [["Rb", "2a", 0, 0, 0], ["Y", "2d", 0, 0.5, 0.5], ["Y", "4i", 0.1549, 0, 0.4481], ["Y", "4i", 0.2021, 0, 0.8424], ["Se", "4i", 0.0776, 0, 0.6504], ["Se", "4i", 0.2717, 0, 0.3545], ["Se", "4i", 0.3321, 0, -0.0002], ["Se", "4i", 0.4202, 0, 0.6981]], "relaxed_in": "r²SCAN+rVV10", "starting_structure": "a calculated one from the Alexandria database"}, "values": {"refractive_index_at_long_wavelengths": 2.4, "electronic_permittivity": 5.74, "refractive_index_at_589_nm": 2.58, "refractive_index_at_589_nm_by_polarisation": {"at 15° from c": 2.51, "at 29° from a": 2.58, "along b": 2.64}, "birefringence_at_long_wavelengths": 0.09, "birefringence_at_589_nm": 0.124, "abbe_number": null, "onset_of_direct_absorption_at_1_per_μm_eV": 2.8, "onset_above_band_gap_eV": 0.31, "onset_of_direct_absorption_at_10_per_μm_eV": 3.36, "direct_absorption_at_589_nm_per_μm": 0, "efficiency_of_an_ideal_solar_cell_0.5_μm_thick_by_direct_absorption_percent": 6.1}, "ground_state": {"method": "r²SCAN+rVV10", "program": "dft", "energy_above_hull_meV_per_atom": 19, "magnetic_order": "none"}, "notes_on_the_results": {"notes": ["Every transition is moved up by 0.43 eV, which makes the least direct gap 2.59 eV, as in HSE06. The band gap in HSE06 is 2.49 eV, and without phonons nothing is absorbed between the two.", "The transition across r²SCAN+rVV10's least direct gap, at a point near k = (0.67, 0, 0.11), is weak: its Kane energy 2|p|²/m is 0.02 eV, as a mean over polarisations. The first transition at that point whose mean Kane energy is 1 eV or more lies 0.81 eV higher.", "Some polarisation reaches 1 per μm at 2.75 eV, and at 3.12 eV all of them do, a spread of 0.36 eV. The first polarisation lies along b and the last at 3° from a, 90° apart. In between, the strongest absorption falls back to 1.5 per μm, at 2.90 eV.", "Up to 10 eV, the mean ε₂, smoothed by 0.1 eV, has peaks of 7.2 at 4.1 eV and 7.6 at 6.6 eV.", "The mean index rises by 0.1768 from 656 to 486 nm, for an Abbe number of 8.9, which doesn't count, since the crystal absorbs at or near those wavelengths.", "Sunlight (AM1.5G) offers 6.4 mA/cm² above the band gap of 2.49 eV, of which a film 500 nm thick on a mirror, with no reflection at its front, absorbs 3.1 by direct transitions. With only the radiative loss of a perfect absorber with that gap, a film's efficiency would be 6.1%.", "Spin–orbit coupling, which is left out, narrows the least direct gap by 0.08 eV, and may move the onsets by as much."]}, "run_times": {"this_property": ["HSE06 single point with band energies (14 atoms, 36 k-points, bands at 4 k-points): 28 s on 16 vCPUs (Intel Xeon).", "r²SCAN+rVV10 single point with independent-particle optics (14 atoms, 60 k-points, 195 bands, k·p interpolation between the k-points): 2.2 min on 4 vCPUs (Intel Xeon).", "r²SCAN+rVV10 single point with independent-particle optics (14 atoms, 60 k-points, 1 k-point for the optics, 52 empty bands): 25 s on 16 vCPUs (AMD EPYC).", "Together these used 23 vCPU-minutes."]}}